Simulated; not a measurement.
{"formula": "Y6BiP4", "space_group": "Cmcm", "property": "magnetic ground state among collinear orders", "method": {"name": "r²SCAN+rVV10", "program": "dft", "known_error": "On metals with no moment on V to Ni or in an f shell in our tests, it told rightly whether a magnet has a net moment or is an antiferromagnet in 4 of 7, gave moments to 7 of 18 that have no magnetic order, and made weak magnets' moments several times too large. Its competing phases and elements may have used any of our builds. Put on one zero, their energies agreed within 0.13 meV per atom in nine of ten, but about one magnetic run in fifty ended in another state."}, "notes": ["The moments are spins alone, and a site's is that within a sphere whose radius is about 0.4 of its atom's shortest bond.", "A label such as Y2 counts that element's sites, in the structure's order.", "The values leave out spin–orbit coupling."], "caution": "Some of these results are doubtful; see the notes after them.", "values": {"magnetic_order": "antiferromagnetic", "kind_of_order_is_decided_in_this_method": true, "net_moment_μB_per_formula_unit": 0.0, "site_moments_μB": {"Y2": [0.07, -0.07], "Y4": [0.05, -0.05]}, "list_of_orders": [{"order": "the ground state's order", "energy_meV_per_magnetic_atom": -14.1}, {"order": "parallel spins", "energy_meV_per_magnetic_atom": -7.9}, {"order": "no moments", "energy_meV_per_magnetic_atom": 0}]}, "structure": {"cell": {"a": 4.07, "b": 13.222, "c": 20.385}, "sites": [["Y", "4a", 0, 0, 0], ["Y", "4c", 0, 0.1613, 0.25], ["Y", "8f", 0, 0.2718, 0.5808], ["Y", "8f", 0, 0.4626, 0.1575], ["Bi", "4c", 0, 0.8381, 0.25], ["P", "8f", 0, 0.0942, 0.1241], ["P", "8f", 0, 0.3629, 0.0418]], "relaxed_in": "r²SCAN+rVV10", "starting_structure": "a calculated one from the Alexandria database"}, "ground_state": {"method": "r²SCAN+rVV10", "program": "dft", "energy_above_hull_meV_per_atom": 0}, "notes_on_the_results": {"notes": ["By their coarse meshes of k-points, the list's energies can be several meV off.", "Spins are parallel out to 4.07 Å, and opposed in all of the Y2–Y4 pairs at 4.41 Å and in none of the Y4–Y4 pairs at 5.55 Å. DFT often gives a metal weak moments that the real one lacks, so this one's may not be real.", "This is the lowest state found from six collinear starts. The list's distances and energies, per magnetic atom, are from rougher runs with fewer k-points, on the structure relaxed from parallel spins. With the two compared states relaxed and with the full k-points, this state lies 13.6 meV per magnetic atom below the state without moments. The list leaves out further states, from −8.2 up. The atoms that count as magnetic here are half of the Y."]}}